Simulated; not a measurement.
{"series": "Wet etching of GeH(GeH₃)₂–SiH₃, with 3 further water molecules", "what_changes": "the etchant", "about": "These values are gathered from the members' own records, and the series may have further members that aren't given here. A pair of members is compared in the methods that have both. The methods disagree on it if two put it in opposite orders, each by more than any stated margin, and it's otherwise too close to tell if one is within that margin. Signs are counted likewise. A percentage is null where the mean size is within the margin. Agreement between methods doesn't show that they're right.", "quantities": [{"quantity": "the free-energy barrier at 25 °C, in kJ/mol, as the largest rise from the separate reactants, their complex or an intermediate", "methods_and_checks": ["Each cluster is a free molecule, whose name gives the bond that breaks after a dash, or as atoms 1 and 2 of its SMILES, and one step's rate isn't a film's etch rate. The functionals' values are def2-TZVPD single points by PySCF 2.15.1, in SMD water unless another continuum is named, on B3LYP-D4's structures, which a learned potential proposed, and with B3LYP-D4's vibrations. Any CCSD(T) is Psi4 1.11's DLPNO, with MP2's correction to the basis limit and ωB97M-V's solvation. The separate reactants are the cluster alone, and the etchant with its waters, each at 1 mol/L but for water, which is pure. Every method's barrier is along the path whose top is the lowest found by ωB97M-V, though it may start from a minimum beside that path, and every method's highest free energy is on that same path, which needn't be the lowest by the other methods. These calculations missed their check against measurements. ωB97M-V's barriers are 13 kJ/mol (17%) off on average for molecules in water, and order 49 of 53 clearly different pairs rightly, but its differences are about as far off as the measured ones are large. Against films' etch rates it's 27 kJ/mol (30%) off for Si, Ge and their compounds, and 44 (54%) too low for metals' oxides. It orders only 24 of 35 clear pairs of films rightly, and wrongly makes nitride faster than silica in dilute HF, and Ge slower than Si in H₂O₂.", {"for": ["OH⁻"], "about": "Water's own path also runs in such a bath, so a barrier above water's doesn't mean that this etchant slows the step."}, {"for": ["H₂O₂, as an oxidant", "HO₂⁻, as an oxidant", "peracetic acid, as an oxidant"], "about": "In our oxidations by peroxides, ωB97M-V is on average 14 kJ/mol (about 12% of the barrier) above CCSD(T) at 100 highest saddles whose O–O is over 1.7 Å, by up to 49, but on average level with it at 292 shorter ones. So a barrier with a long O–O is probably too high, and its choice between two mechanisms with unlike O–O lengths is unreliable."}, {"for": ["H₂O₂, as an oxidant", "HO₂⁻, as an oxidant", "peracetic acid, as an oxidant"], "about": "The products' complex is the lowest oxidised form that was found, which may lie further steps beyond the last saddle."}], "members": [{"member": "water", "note": "Direct.", "ωB97M-V": 201.9, "PBE0-D3(BJ)": 203.6, "r²SCAN-D4": 205.3, "LC-ωPBE-D3(BJ)": 215.9, "ωB97M-V in C-PCM": 218.9}, {"member": "OH⁻", "note": "Direct.", "ωB97M-V": 124.8, "PBE0-D3(BJ)": 125.5, "r²SCAN-D4": 126.0, "LC-ωPBE-D3(BJ)": 136.3, "ωB97M-V in C-PCM": 120.7}, {"member": "HF", "note": "Direct.", "ωB97M-V": 198.5, "PBE0-D3(BJ)": 196.9, "r²SCAN-D4": 189.0, "LC-ωPBE-D3(BJ)": 201.0, "ωB97M-V in C-PCM": 224.0}, {"member": "F⁻", "note": "Direct.", "ωB97M-V": 174.5, "PBE0-D3(BJ)": 181.1, "r²SCAN-D4": 180.3, "LC-ωPBE-D3(BJ)": 192.6, "ωB97M-V in C-PCM": 179.8}, {"member": "HF₂⁻", "note": "Direct.", "ωB97M-V": 187.8, "PBE0-D3(BJ)": 190.2, "r²SCAN-D4": 187.1, "LC-ωPBE-D3(BJ)": 204.6, "ωB97M-V in C-PCM": 186.3}, {"member": "H₂O₂, as an oxidant", "note": "Oxidation in several steps.", "ωB97M-V": 131.6, "PBE0-D3(BJ)": 114.6, "r²SCAN-D4": 86.7, "LC-ωPBE-D3(BJ)": 151.1, "ωB97M-V in C-PCM": 141.4}, {"member": "HO₂⁻, as an oxidant", "note": "Oxidation in several steps.", "ωB97M-V": 59.3, "r²SCAN-D4": 43.5, "ωB97M-V in C-PCM": 44.2}, {"member": "peracetic acid, as an oxidant", "note": "Oxidation in one step.", "ωB97M-V": 110.3, "PBE0-D3(BJ)": 96.4, "r²SCAN-D4": 69.8, "LC-ωPBE-D3(BJ)": 126.0, "ωB97M-V in C-PCM": 122.5}]}, {"quantity": "the path's highest free energy above the separate reactants at 25 °C, in kJ/mol", "methods_and_checks": ["Each cluster is a free molecule, whose name gives the bond that breaks after a dash, or as atoms 1 and 2 of its SMILES, and one step's rate isn't a film's etch rate. The functionals' values are def2-TZVPD single points by PySCF 2.15.1, in SMD water unless another continuum is named, on B3LYP-D4's structures, which a learned potential proposed, and with B3LYP-D4's vibrations. Any CCSD(T) is Psi4 1.11's DLPNO, with MP2's correction to the basis limit and ωB97M-V's solvation. The separate reactants are the cluster alone, and the etchant with its waters, each at 1 mol/L but for water, which is pure. Every method's barrier is along the path whose top is the lowest found by ωB97M-V, though it may start from a minimum beside that path, and every method's highest free energy is on that same path, which needn't be the lowest by the other methods. These calculations missed their check against measurements. ωB97M-V's barriers are 13 kJ/mol (17%) off on average for molecules in water, and order 49 of 53 clearly different pairs rightly, but its differences are about as far off as the measured ones are large. Against films' etch rates it's 27 kJ/mol (30%) off for Si, Ge and their compounds, and 44 (54%) too low for metals' oxides. It orders only 24 of 35 clear pairs of films rightly, and wrongly makes nitride faster than silica in dilute HF, and Ge slower than Si in H₂O₂.", {"for": ["OH⁻"], "about": "Water's own path also runs in such a bath, so a barrier above water's doesn't mean that this etchant slows the step."}, {"for": ["H₂O₂, as an oxidant", "HO₂⁻, as an oxidant", "peracetic acid, as an oxidant"], "about": "In our oxidations by peroxides, ωB97M-V is on average 14 kJ/mol (about 12% of the barrier) above CCSD(T) at 100 highest saddles whose O–O is over 1.7 Å, by up to 49, but on average level with it at 292 shorter ones. So a barrier with a long O–O is probably too high, and its choice between two mechanisms with unlike O–O lengths is unreliable."}, {"for": ["H₂O₂, as an oxidant", "HO₂⁻, as an oxidant", "peracetic acid, as an oxidant"], "about": "The products' complex is the lowest oxidised form that was found, which may lie further steps beyond the last saddle."}], "members": [{"member": "water", "ωB97M-V": 201.9, "PBE0-D3(BJ)": 203.6, "r²SCAN-D4": 205.3, "LC-ωPBE-D3(BJ)": 215.9, "ωB97M-V in C-PCM": 218.9}, {"member": "OH⁻", "ωB97M-V": 124.8, "PBE0-D3(BJ)": 125.5, "r²SCAN-D4": 126.0, "LC-ωPBE-D3(BJ)": 136.3, "ωB97M-V in C-PCM": 120.7}, {"member": "HF", "ωB97M-V": 198.5, "PBE0-D3(BJ)": 196.9, "r²SCAN-D4": 189.0, "LC-ωPBE-D3(BJ)": 201.0, "ωB97M-V in C-PCM": 224.0}, {"member": "F⁻", "ωB97M-V": 174.5, "PBE0-D3(BJ)": 181.1, "r²SCAN-D4": 180.3, "LC-ωPBE-D3(BJ)": 192.6, "ωB97M-V in C-PCM": 179.8}, {"member": "HF₂⁻", "ωB97M-V": 187.8, "PBE0-D3(BJ)": 190.2, "r²SCAN-D4": 187.1, "LC-ωPBE-D3(BJ)": 204.6, "ωB97M-V in C-PCM": 186.3}, {"member": "H₂O₂, as an oxidant", "ωB97M-V": 131.6, "PBE0-D3(BJ)": 114.6, "r²SCAN-D4": 86.7, "LC-ωPBE-D3(BJ)": 151.1, "ωB97M-V in C-PCM": 141.4}, {"member": "HO₂⁻, as an oxidant", "ωB97M-V": 59.3, "r²SCAN-D4": 43.5, "ωB97M-V in C-PCM": 44.2}, {"member": "peracetic acid, as an oxidant", "ωB97M-V": 110.3, "PBE0-D3(BJ)": 96.4, "r²SCAN-D4": 69.8, "LC-ωPBE-D3(BJ)": 126.0, "ωB97M-V in C-PCM": 122.5}]}, {"quantity": "the free energy of the whole reaction with the neutral reagent, between separate molecules with no explicit water at 25 °C, in kJ/mol", "methods_and_checks": ["Each cluster is a free molecule, whose name gives the bond that breaks after a dash, or as atoms 1 and 2 of its SMILES, and one step's rate isn't a film's etch rate. The functionals' values are def2-TZVPD single points by PySCF 2.15.1, in SMD water unless another continuum is named, on B3LYP-D4's structures, which a learned potential proposed, and with B3LYP-D4's vibrations. Any CCSD(T) is Psi4 1.11's DLPNO, with MP2's correction to the basis limit and ωB97M-V's solvation. The separate reactants are the cluster alone, and the etchant with its waters, each at 1 mol/L but for water, which is pure.", "Against eight measured equilibria, ωB97M-V's net reactions are 28 kJ/mol (109%) too favourable for the four in which HF replaces a borate's OH, and 6 (47%) off on average for the rest.", {"for": ["HF"], "about": "Against the NBS tables (Wagman et al., J. Phys. Chem. Ref. Data 11, Suppl. 2, 1982), ωB97M-V in SMD hydrates a lone HF 14 kJ/mol (43%) too weakly, and a water 4 kJ/mol (16%) too strongly, which by itself makes the side with HF too high."}], "members": [{"member": "water", "ωB97M-V": 0.7, "PBE0-D3(BJ)": 16.1, "r²SCAN-D4": 4.3, "LC-ωPBE-D3(BJ)": 11.0, "CCSD(T)": 8.8, "ωB97M-V in C-PCM": 2.3}, {"member": "HF", "ωB97M-V": -32.9, "PBE0-D3(BJ)": -14.2, "r²SCAN-D4": -28.6, "LC-ωPBE-D3(BJ)": -21.5, "CCSD(T)": -19.7, "ωB97M-V in C-PCM": -27.2}, {"member": "H₂O₂, as an oxidant", "ωB97M-V": -414.8, "PBE0-D3(BJ)": -393.4, "r²SCAN-D4": -404.8, "LC-ωPBE-D3(BJ)": -407.7, "CCSD(T)": -420.2, "ωB97M-V in C-PCM": -411.1}, {"member": "peracetic acid, as an oxidant", "ωB97M-V": -418.2, "PBE0-D3(BJ)": -394.4, "r²SCAN-D4": -398.6, "LC-ωPBE-D3(BJ)": -412.1, "CCSD(T)": -420.8, "ωB97M-V in C-PCM": -412.5}], "agreement": {"margin": 4.0, "all methods": {"on_each_member's_sign": {"agree": 3, "disagree": 0, "too_close_to_tell": 1}, "on_each_pair's_order": {"agree": 5, "disagree": 1}}, "PBE0-D3(BJ) against ωB97M-V": {"on_each_member's_sign": {"agree": 3, "disagree": 0, "too_close_to_tell": 1}, "on_each_pair's_order": {"agree": 5, "disagree": 0, "too_close_to_tell": 1}, "mean_difference": 19.8, "mean_absolute_difference_as_percent_of_the_mean_size": 9.2, "mean_absolute_difference_in_changes_between_members_as_percent_of_their_mean_size": 1.7}, "r²SCAN-D4 against ωB97M-V": {"on_each_member's_sign": {"agree": 3, "disagree": 0, "too_close_to_tell": 1}, "on_each_pair's_order": {"agree": 5, "disagree": 0, "too_close_to_tell": 1}, "mean_difference": 9.37, "mean_absolute_difference_as_percent_of_the_mean_size": 4.3, "mean_absolute_difference_in_changes_between_members_as_percent_of_their_mean_size": 3.3}, "LC-ωPBE-D3(BJ) against ωB97M-V": {"on_each_member's_sign": {"agree": 3, "disagree": 0, "too_close_to_tell": 1}, "on_each_pair's_order": {"agree": 5, "disagree": 0, "too_close_to_tell": 1}, "mean_difference": 8.72, "mean_absolute_difference_as_percent_of_the_mean_size": 4.0, "mean_absolute_difference_in_changes_between_members_as_percent_of_their_mean_size": 1.2}, "CCSD(T) against ωB97M-V": {"on_each_member's_sign": {"agree": 3, "disagree": 0, "too_close_to_tell": 1}, "on_each_pair's_order": {"agree": 5, "disagree": 0, "too_close_to_tell": 1}, "mean_difference": 3.33, "mean_absolute_difference_as_percent_of_the_mean_size": 3.4, "mean_absolute_difference_in_changes_between_members_as_percent_of_their_mean_size": 4.1}, "ωB97M-V in C-PCM against ωB97M-V": {"on_each_member's_sign": {"agree": 3, "disagree": 0, "too_close_to_tell": 1}, "on_each_pair's_order": {"agree": 5, "disagree": 0, "too_close_to_tell": 1}, "mean_difference": 4.17, "mean_absolute_difference_as_percent_of_the_mean_size": 1.9, "mean_absolute_difference_in_changes_between_members_as_percent_of_their_mean_size": 0.9}}}]}